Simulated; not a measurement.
{"formula": "Ba2Sn2As2P", "space_group": "C2/m", "property": "orbital make-up of the electronic states", "method": {"name": "r²SCAN+rVV10, with Löwdin's projections of the states", "program": "our DFT code", "known_error": "In our tests on 61 crystals, our DFT code and VASP agreed within 0.05 eV on a centre and 1 point on a share nine times in ten, but another choice of orbitals often changes a share by 10 to 60% of itself, and typically moves a centre by 0.1 eV, or by 0.3 for an early metal's d and 0.7 for a metal's p."}, "notes": ["Our DFT code projects the states on free atoms' orbitals, made orthogonal by Löwdin's method, and our own script averages over energy, so counts and shares are approximate.", "A shell's centre is the mean energy of the middle 80% of its filled states, over all its element's atoms, and its marks are the means around their 10% and 90% points. Its count includes its share of the bonds, so a formally empty shell has one too.", "Energies are from the Fermi level, and states are counted down to −17 eV. A shell may have gaps between its marks, so its centre is a mean and needn't be a level. Weight in a distant band can pull a mark far out, and the centre too.", "Densities of states are of both spins, and are converged to about 5%, except beside narrow peaks and in dips. Those at the Fermi level are averaged over about 0.1 eV, so beside a steep edge they take in its tail.", "The rest of the states lies in shells that aren't named, such as most elements' outer s, or in no orbital, as between the atoms. Most metals' empty p shells aren't projected on, so their neighbours' counts and shares take in part of that weight.", "The empty d shell of Ba is projected on for the shares, and not for the counts.", "The d shell of Ba is wide enough to take in part of the neighbours' states, so its weight at the Fermi level can be too high.", "These states are calculated without spin–orbit coupling, which would split Ba 5p and Sn 5p."], "values": {"filled_shells": {"Ba 5p": {"electrons_per_atom": 6.0, "centre_eV": -13.4, "lower_mark_eV": -13.7, "upper_mark_eV": -12.6}, "Sn 5s": {"electrons_per_atom": 1.5, "centre_eV": -7.08, "lower_mark_eV": -11.0, "upper_mark_eV": -1.9}, "Sn 5p": {"electrons_per_atom": 2.4, "centre_eV": null, "lower_mark_eV": null, "upper_mark_eV": -1.0}, "As 4s": {"electrons_per_atom": 1.7, "centre_eV": -10.13, "lower_mark_eV": -11.6, "upper_mark_eV": -6.0}, "As 4p": {"electrons_per_atom": 4.2, "centre_eV": -1.96, "lower_mark_eV": -5.0, "upper_mark_eV": -0.6}, "P 3p": {"electrons_per_atom": 4.4, "centre_eV": -1.95, "lower_mark_eV": -5.6, "upper_mark_eV": -0.5}}, "states_at_the_fermi_level_per_eV_per_atom": 0.17, "mean_states_per_eV_per_atom_in_ranges_from_the_fermi_level": {"−1.5 to 0 eV": 0.63, "−0.3 to 0 eV": 0.32, "0 to 0.3 eV": 0.13, "0 to 1.5 eV": 0.24}, "shares_at_the_fermi_level_percent": {"As 4p": 34, "P 3p": 18, "Sn 5p": 17, "Sn 5s": 14, "Ba 5d": 11, "As 4s": 1, "the rest": 5}, "states_at_the_fermi_level_per_eV_per_atom_of_its_element": {"Ba 5d": 0.067, "Sn 5s": 0.082, "Sn 5p": 0.1, "As 4s": 0.003, "As 4p": 0.2, "P 3p": 0.21}}, "structure": {"cell": {"a": 12.78, "b": 4.038, "c": 9.207, "beta": 119.86}, "sites": [["Ba", "4i", 0.4498, 0, 0.6969], ["Sn", "4i", 0.2301, 0, 0.1265], ["As", "4i", 0.1732, 0, 0.6495], ["P", "2a", 0, 0, 0]], "relaxed_in": "r²SCAN+rVV10", "starting_structure": "a calculated one from the Alexandria database"}, "ground_state": {"method": "r²SCAN+rVV10", "program": "our DFT code", "energy_above_hull_meV_per_atom": 81, "magnetic_order": "none"}, "notes_on_the_results": {"notes": ["Part of Sn 5p lies far down, among the s bands, which pull its lower mark down to −10.4 eV, and can pull its centre too, which comes out at −3.81 eV, so neither is given as a value.", "Within 1.5 eV of the Fermi level the density of states, per eV and atom and averaged over about 0.1 eV, is highest (0.80) at −1.05 eV. It stays above half of that from −2.33 to −0.23 eV, which reaches beyond those 1.5 eV. Within 1.5 eV of the Fermi level it is lowest (0.13) at +0.20 eV."]}, "run_times": {"this_property": ["Our DFT code, r²SCAN+rVV10 single point with density of states, 2 runs (7 atoms, 10×10×10 k-mesh, 18×18×18 k-mesh for the density of states): 97 s to 2.3 min each on 16 vCPUs (Intel Xeon).", "Of these, the runs added for the analysis of the shells (methods run: r²SCAN+rVV10) used 36 vCPU-minutes.", "Of these, the runs added for the analysis of the Fermi level (methods run: r²SCAN+rVV10) used 26 vCPU-minutes.", "A calculation may also rest on runs that weren't added for it."]}}